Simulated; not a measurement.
{"material": "amorphous SiO₂/largely crystalline HfO₂ with an oxide layer of 50% Sc and 50% Ta, at 10.9×10¹⁴ cations/cm²", "family": "thinner and thicker dipole layers between amorphous silica and largely crystalline hafnia", "design": {"dopant": "Ta", "codopant": "Sc", "share": 50, "cations": 12}, "added_cations_1e14_per_cm2": {"Sc": 5.44, "Ta": 5.44}, "method": "Learned potentials made this structure. NEP89 quenched the two films, and PET-MAD relaxed them, and then, with every mass set to 25 u, melted the middle of the stack at 5000 K, held it at 3200 K for 4.5 ps, cooled it to 1400 K in 9 ps and then to 100 K, and relaxed it. r²SCAN at 500 eV (PAW, Γ point, dipole correction) then relaxed it for up to 12 steps, towards 0.12 eV/Å. Atoms tagged 0 stayed where the potentials put them, and those tagged 2 moved as one body. The undoped stacks' and crystalline oxides' values were calculated beforehand in the DFT code, with the same PAW files. A threshold shift is the vacuum step of a blank, which is the same stack with a layer of HfO₂, less this stack's. The blank's layer has as many cations as this one. What HSE06 adds to the blank is taken from a blank with eight. No cell was tested for whether bonds still join the silica to the hafnia.", "check_against_measurements": "At this dose the method failed its check. With La, Al and Y, mean shifts from the blank were 0.37 V off, where predicting no shift gives 0.29, though the three came out in the measured order. From the stack with no layer, which wasn't the check's zero, they were 0.20 V off. The measured values were interpolated or scaled from other doses, and the other elements and quantities are unchecked at this one. Measured with Sc alone, in other stacks: −0.05 V for a whole film of its oxide, with fixed charge taken out (Adachi et al., ECS Transactions 11(4), 157, 2007). Measured with Ta alone, in other stacks: about +0.1 V from a cap of unknown dose (Sato et al., VLSI Symposium 2008).", "limits": "There is no silicon channel, gate metal or fixed charge, and the layer was put at the interface by hand. The potentials have no explicit long-range electrostatics. PET-MAD's energies favour large dipoles more than r²SCAN's do, so it probably exaggerates differences between layers. The slab's free faces can set its gap. The melt's height is fixed by an assumed volume for each oxide, which the added thickness mostly repeats.", "note": "This is one small glass. Its step scatters from glass to glass by 0.6 to 1.2 V, depending on the layer, so only the mean of many is a prediction. A state's shares are as the DFT code divides it among the atoms, and another division would give other shares.", "zero_of_the_shifts": "The blank only adds HfO₂ to HfO₂, which should shift nothing, yet its vacuum step lies 0.41 ± 0.05 V from that of the stack with no layer, for an unknown cause. So the zero of these shifts is unsure by about that much, and those from the blank were mostly more negative than the measured ones. This layer's mean shift is negative from the blank and positive from the stack with no layer, so the calculation doesn't show which way it moves a threshold.", "threshold_shift_of_all_cells_V": {"mean": -0.111, "standard_error": 0.075, "cells": 128, "mean_from_the_stack_with_no_layer": 0.299}, "r2SCAN": {"vacuum_step_hafnia_less_silica_eV": -1.605, "slab_gap_eV": 3.978, "highest_filled_state_shares": {"O": 0.95, "Si": 0.0, "Hf": 0.05, "Ta": 0.0, "Sc": 0.0}, "lowest_empty_state_shares": {"O": 0.36, "Si": 0.0, "Hf": 0.12, "Ta": 0.51, "Sc": 0.02}, "threshold_shift_V": -0.942, "largest_force_left_eV_per_angstrom": 0.113, "dopants": {"Sc": {"effective_coordination_number": 4.69, "oxygen_bond_angstrom": 2.065, "share_of_its_oxygens_on_Si": 0.28, "share_of_its_oxygens_on_Hf": 0.24}, "Ta": {"effective_coordination_number": 4.65, "oxygen_bond_angstrom": 1.922, "share_of_its_oxygens_on_Si": 0.12, "share_of_its_oxygens_on_Hf": 0.42}}, "Si_O_Si_bridges": 44, "oxygens_on_one_Si": 8, "O_O_bonds": 0}, "structure_from_the_learned_potentials": {"cell_angstrom": [10.5, 10.5, 30.0], "elements": "O O Si O O O O Si Si O O Si O O O Si O O Si Si Si O O Si O O O Si O O Si Si O O O O O Si Si O O O Si Si O O Si O O Si O O O O O O O O O Si O Si Si O O O O Si Si O O Si Hf O O O Hf Hf O O O Hf O Hf O Hf Hf O O Hf Hf O O O O Hf O O O O Hf Hf O Hf Hf O O O O O O O O O Hf Hf Hf Hf O O O O O Hf O O Hf O O O O Hf O O O Hf Hf O O O Hf O O O O Ta O Ta O Ta O Ta Sc Sc O O O Sc O O O O O O Ta Sc O Sc Ta O O O O Sc O O O O O O", "tags": "100010111010110001101101111100110011101101010001000101011110010100001000112212121111212222222122211212122112112211121222122111111112122211221221111111111111111111111111111111111111", "positions_angstrom": [[0.484, 2.018, 12.07], [0.514, 7.755, 7.835], [7.578, 5.099, 5.874], [5.448, 2.96, 7.228], [1.138, 10.126, 11.972], [6.96, 9.418, 5.656], [10.282, 8.174, 11.429], [9.814, 4.635, 12.008], [2.812, 0.411, 9.372], [1.35, 4.02, 5.289], [3.66, 9.253, 13.185], [0.034, 3.964, 6.274], [1.351, 1.012, 9.84], [5.699, 7.297, 12.426], [3.249, 5.728, 5.52], [6.077, 6.374, 8.127], [7.47, 6.648, 5.3], [9.717, 6.436, 9.495], [0.272, 0.765, 11.068], [3.808, 7.034, 6.284], [7.496, 3.079, 11.208], [8.96, 3.755, 10.915], [5.039, 7.69, 5.455], [8.464, 2.81, 13.947], [9.464, 4.012, 13.479], [9.16, 0.442, 10.716], [7.254, 2.033, 9.969], [5.075, 4.909, 10.519], [6.71, 7.757, 7.56], [0.316, 5.029, 7.465], [8.106, 0.808, 9.346], [4.318, 10.283, 12.072], [4.504, 6.445, 7.658], [2.979, 3.756, 7.361], [7.62, 2.336, 12.648], [3.654, 10.221, 10.571], [9.034, 6.055, 12.008], [4.164, 3.02, 8.185], [9.146, 7.188, 10.844], [1.06, 8.526, 13.989], [4.05, 3.232, 5.037], [1.827, 6.036, 9.494], [5.555, 2.891, 5.622], [1.053, 8.531, 12.341], [9.461, 0.794, 8.468], [3.743, 1.508, 8.593], [9.966, 0.881, 6.938], [7.739, 8.019, 10.758], [0.534, 10.145, 6.626], [2.902, 4.169, 5.769], [2.411, 9.718, 8.365], [5.901, 6.063, 9.706], [6.595, 4.036, 5.109], [6.235, 4.111, 11.349], [0.008, 2.388, 6.662], [5.911, 9.843, 11.858], [2.138, 7.335, 11.918], [3.696, 5.395, 11.319], [0.93, 4.925, 11.722], [0.559, 6.25, 8.476], [9.084, 4.483, 5.708], [6.799, 8.444, 12.083], [1.488, 8.949, 7.279], [4.465, 3.83, 9.511], [8.576, 0.774, 6.128], [6.12, 1.372, 5.446], [6.996, 5.216, 7.409], [7.029, 0.372, 6.382], [2.132, 5.895, 11.099], [2.605, 8.134, 6.393], [6.599, 0.377, 8.007], [6.583, 7.89, 5.936], [1.895, 1.748, 19.328], [0.207, 9.018, 21.119], [6.475, 5.499, 24.955], [1.556, 0.251, 23.149], [4.042, 3.58, 20.829], [2.667, 8.998, 23.431], [8.17, 3.709, 19.519], [9.333, 3.749, 22.951], [5.972, 6.959, 20.106], [9.457, 8.754, 17.601], [0.571, 0.137, 19.238], [9.664, 3.916, 20.76], [4.033, 2.001, 24.919], [1.681, 8.994, 19.698], [0.081, 0.248, 24.536], [4.086, 0.252, 22.955], [9.282, 2.001, 24.91], [2.67, 2.001, 23.44], [7.917, 5.498, 23.427], [9.28, 5.504, 24.906], [6.477, 8.994, 24.956], [5.779, 4.233, 20.132], [1.224, 1.999, 24.963], [5.332, 0.245, 24.54], [4.084, 3.748, 22.956], [0.502, 5.711, 21.068], [0.188, 2.184, 20.528], [6.803, 3.746, 23.148], [4.228, 7.36, 20.903], [5.33, 7.246, 24.534], [9.379, 7.187, 16.342], [5.331, 3.747, 24.541], [7.919, 1.998, 23.433], [8.308, 5.634, 21.184], [3.197, 5.528, 21.212], [1.554, 3.749, 23.15], [5.564, 8.654, 18.002], [5.35, 9.099, 21.125], [9.331, 7.248, 22.944], [6.803, 0.247, 23.146], [1.857, 2.227, 17.327], [8.277, 7.412, 19.033], [6.683, 2.33, 19.788], [0.078, 3.749, 24.539], [6.801, 8.938, 19.688], [2.667, 5.5, 23.433], [1.223, 5.501, 24.957], [9.335, 0.252, 22.948], [0.86, 9.2, 16.905], [4.081, 7.246, 22.949], [6.476, 1.995, 24.96], [4.407, 0.377, 20.821], [8.172, 1.796, 21.19], [0.354, 7.449, 19.039], [9.576, 0.28, 20.714], [8.565, 10.011, 19.084], [5.41, 2.058, 21.38], [8.21, 9.537, 16.298], [2.872, 8.95, 21.331], [0.078, 7.248, 24.531], [8.151, 8.92, 21.316], [1.55, 7.249, 23.139], [4.034, 8.997, 24.906], [7.917, 8.998, 23.425], [7.112, 5.524, 19.209], [6.082, 0.371, 19.529], [6.801, 7.248, 23.138], [1.225, 8.996, 24.956], [9.529, 7.327, 20.809], [9.282, 8.999, 24.901], [4.032, 5.501, 24.911], [7.365, 3.078, 15.158], [8.112, 4.969, 17.356], [4.94, 9.283, 16.404], [5.861, 0.45, 16.251], [1.95, 9.45, 15.451], [3.354, 8.182, 15.736], [6.565, 4.566, 16.344], [1.332, 0.72, 14.863], [1.66, 5.639, 19.482], [4.314, 7.444, 13.764], [2.072, 1.768, 13.224], [5.694, 5.457, 17.752], [2.817, 1.873, 21.288], [3.406, 0.067, 16.378], [7.78, 7.803, 15.028], [7.882, 8.572, 13.288], [9.277, 1.632, 14.727], [4.162, 2.232, 19.111], [6.563, 2.489, 17.645], [3.054, 10.481, 19.28], [9.632, 1.409, 17.25], [0.366, 2.084, 16.075], [7.801, 1.186, 16.34], [6.818, 5.882, 15.124], [4.589, 1.827, 17.202], [2.823, 4.507, 15.827], [3.368, 5.742, 14.653], [3.867, 1.247, 12.64], [10.397, 3.862, 16.002], [2.328, 3.878, 19.585], [10.08, 5.437, 17.085], [4.488, 3.656, 16.217], [10.448, 4.763, 18.948], [2.053, 3.227, 14.696], [5.788, 8.325, 15.053], [1.859, 5.419, 17.286], [2.87, 7.237, 19.334]]}, "structure_after_r2SCAN": {"cell_angstrom": [10.5, 10.5, 30.0], "elements": "O O Si O O O O Si Si O O Si O O O Si O O Si Si Si O O Si O O O Si O O Si Si O O O O O Si Si O O O Si Si O O Si O O Si O O O O O O O O O Si O Si Si O O O O Si Si O O Si Hf O O O Hf Hf O O O Hf O Hf O Hf Hf O O Hf Hf O O O O Hf O O O O Hf Hf O Hf Hf O O O O O O O O O Hf Hf Hf Hf O O O O O Hf O O Hf O O O O Hf O O O Hf Hf O O O Hf O O O O Ta O Ta O Ta O Ta Sc Sc O O O Sc O O O O O O Ta Sc O Sc Ta O O O O Sc O O O O O O", "tags": "100010111010110001101101111100110011101101010001000101011110010100001000112212121111212222222122211212122112112211121222122111111112122211221221111111111111111111111111111111111111", "positions_angstrom": [[0.401, 2.04, 11.945], [0.514, 7.755, 7.835], [7.578, 5.099, 5.874], [5.448, 2.96, 7.228], [1.104, 10.162, 11.873], [6.96, 9.418, 5.656], [10.315, 8.201, 11.23], [9.799, 4.703, 11.896], [2.787, 0.425, 9.347], [1.35, 4.02, 5.289], [3.682, 9.297, 13.114], [0.034, 3.964, 6.274], [1.32, 1.035, 9.772], [5.698, 7.341, 12.188], [3.249, 5.728, 5.52], [6.077, 6.374, 8.127], [7.47, 6.648, 5.3], [9.705, 6.394, 9.444], [0.191, 0.776, 10.965], [3.808, 7.034, 6.284], [7.509, 3.124, 11.076], [8.941, 3.864, 10.778], [5.039, 7.69, 5.455], [8.52, 2.755, 13.737], [9.443, 4.031, 13.334], [9.076, 0.418, 10.661], [7.265, 2.112, 9.821], [5.078, 4.917, 10.506], [6.71, 7.757, 7.56], [0.316, 5.029, 7.465], [8.047, 0.812, 9.266], [4.344, 10.318, 11.988], [4.504, 6.445, 7.658], [2.979, 3.756, 7.361], [7.684, 2.281, 12.446], [3.612, 10.206, 10.533], [9.036, 6.137, 11.956], [4.164, 3.02, 8.185], [9.134, 7.219, 10.74], [1.045, 8.489, 13.823], [4.05, 3.232, 5.037], [1.854, 6.047, 9.441], [5.555, 2.891, 5.622], [1.046, 8.556, 12.191], [9.461, 0.794, 8.468], [3.743, 1.508, 8.593], [9.966, 0.881, 6.938], [7.744, 8.053, 10.564], [0.534, 10.145, 6.626], [2.902, 4.169, 5.769], [2.411, 9.718, 8.365], [5.91, 6.055, 9.694], [6.595, 4.036, 5.109], [6.235, 4.116, 11.328], [0.008, 2.388, 6.662], [5.925, 9.892, 11.724], [2.174, 7.39, 11.795], [3.701, 5.42, 11.298], [0.92, 4.99, 11.652], [0.559, 6.25, 8.476], [9.084, 4.483, 5.708], [6.806, 8.488, 11.89], [1.488, 8.949, 7.279], [4.45, 3.834, 9.512], [8.576, 0.774, 6.128], [6.12, 1.372, 5.446], [6.996, 5.216, 7.409], [7.029, 0.372, 6.382], [2.147, 5.921, 11.04], [2.605, 8.134, 6.393], [6.599, 0.377, 8.007], [6.583, 7.89, 5.936], [1.979, 1.647, 19.01], [0.306, 8.899, 20.771], [6.578, 5.384, 24.609], [1.659, 0.136, 22.803], [4.13, 3.476, 20.485], [2.77, 8.883, 23.085], [8.26, 3.598, 19.203], [9.436, 3.634, 22.604], [6.075, 6.858, 19.798], [9.548, 8.682, 17.308], [0.658, 0.042, 18.924], [9.766, 3.816, 20.418], [4.136, 1.886, 24.573], [1.769, 8.893, 19.343], [0.184, 0.133, 24.19], [4.189, 0.137, 22.609], [9.385, 1.886, 24.564], [2.773, 1.886, 23.094], [8.02, 5.383, 23.081], [9.383, 5.389, 24.56], [6.58, 8.879, 24.609], [5.865, 4.123, 19.794], [1.327, 1.884, 24.617], [5.435, 0.13, 24.194], [4.187, 3.633, 22.61], [0.606, 5.62, 20.749], [0.273, 2.081, 20.214], [6.906, 3.632, 22.802], [4.32, 7.261, 20.56], [5.434, 7.131, 24.187], [9.456, 7.133, 16.038], [5.434, 3.632, 24.195], [8.022, 1.883, 23.087], [8.404, 5.529, 20.845], [3.293, 5.426, 20.867], [1.657, 3.634, 22.804], [5.663, 8.549, 17.704], [5.443, 8.991, 20.801], [9.434, 7.133, 22.598], [6.906, 0.132, 22.8], [1.937, 2.167, 17.031], [8.371, 7.322, 18.703], [6.778, 2.222, 19.477], [0.182, 3.634, 24.192], [6.89, 8.84, 19.376], [2.77, 5.386, 23.087], [1.326, 5.386, 24.611], [9.438, 0.138, 22.602], [0.98, 9.134, 16.682], [4.184, 7.131, 22.603], [6.579, 1.88, 24.613], [4.497, 0.261, 20.483], [8.257, 1.665, 20.87], [0.435, 7.332, 18.698], [9.669, 0.173, 20.388], [8.643, 9.934, 18.762], [5.483, 1.952, 21.04], [8.301, 9.471, 16.011], [2.969, 8.849, 20.979], [0.181, 7.133, 24.184], [8.255, 8.812, 20.98], [1.653, 7.134, 22.792], [4.136, 8.882, 24.559], [8.02, 8.883, 23.079], [7.2, 5.42, 18.891], [6.161, 0.269, 19.201], [6.904, 7.133, 22.792], [1.328, 8.881, 24.609], [9.627, 7.218, 20.474], [9.386, 8.884, 24.555], [4.135, 5.386, 24.565], [7.414, 2.985, 14.934], [8.184, 4.884, 17.039], [5.026, 9.204, 16.125], [5.951, 0.363, 15.933], [2.048, 9.413, 15.213], [3.423, 8.108, 15.505], [6.624, 4.512, 16.027], [1.393, 0.674, 14.632], [1.756, 5.536, 19.159], [4.317, 7.401, 13.535], [2.074, 1.731, 12.984], [5.766, 5.387, 17.451], [2.908, 1.758, 20.949], [3.501, 0.01, 16.098], [7.86, 7.745, 14.76], [7.921, 8.596, 13.055], [9.356, 1.575, 14.477], [4.227, 2.15, 18.771], [6.631, 2.384, 17.362], [3.146, 10.378, 18.941], [9.695, 1.375, 17.004], [0.422, 2.034, 15.816], [7.875, 1.091, 16.091], [6.883, 5.823, 14.813], [4.691, 1.756, 16.876], [2.892, 4.433, 15.546], [3.419, 5.686, 14.385], [3.937, 1.293, 12.522], [10.492, 3.817, 15.733], [2.389, 3.768, 19.278], [10.146, 5.393, 16.802], [4.568, 3.594, 15.898], [10.519, 4.669, 18.639], [2.092, 3.185, 14.412], [5.853, 8.248, 14.771], [1.95, 5.334, 17.012], [2.962, 7.134, 18.999]]}, "run_times": ["melt and quench of 2 cells with the learned potential PET-MAD, 64 runs (180 atoms): 2,666 to 7,675 s each on 4 vCPUs (AMD EPYC, Intel Xeon).", "r²SCAN relaxation, 128 runs (180 atoms): 144 to 955 s each on 16 vCPUs (AMD EPYC, Intel Xeon).", "HSE06 single point, 4 runs (180 atoms): 532 to 933 s each on 16 vCPUs (AMD EPYC)."]}